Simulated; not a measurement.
{"formula": "MgCd3O4", "space_group": "P-43m", "property": "elastic stiffness", "method": {"name": "r²SCAN, from the stresses under strains of about 1% with the atoms relaxed, at 0 K", "program": "dft", "known_error": "In our tests of r²SCAN on semiconductors and insulators without moments, the bulk modulus was typically 6% from the measured one (167 crystals), and the shear modulus 4%, mostly too high (57)."}, "notes": ["The constants are the independent ones, in Voigt's notation.", "The first three moduli are a polycrystal's, as Hill's means of Reuss's and Voigt's bounds, and they give the sound speeds and the Debye temperature. The hydrostatic bulk modulus is a single crystal's, in the limit of zero pressure. The minimum conductivity is Cahill's estimate of what vibrations alone would carry in the same solid fully disordered, at high temperature, and isn't the crystal's.", "An elastically stable crystal can still have unstable vibrations.", "The remaining notes are on the crystal's structure and ground state.", "The gap of an oxide of Zn, Cd, In or tetravalent Sn in r²SCAN is often half the real one."], "caution": "Some of these results are doubtful; see the notes after them.", "structure": {"cell": {"a": 4.938}, "sites": [["Mg", "1a", 0, 0, 0], ["Cd", "3c", 0, 0.5, 0.5], ["O", "4e", 0.2315, 0.2315, 0.2315]], "relaxed_in": "r²SCAN", "starting_structure": "a calculated one from the Alexandria database"}, "values": {"bulk_modulus_GPa": 111, "shear_modulus_GPa": 22.3, "young_modulus_GPa": 62.7, "poisson_ratio": 0.41, "elastically_stable": true, "elastic_constants_GPa": {"C11": 125, "C12": 105, "C44": 37.5}, "density_g_per_cm3": 5.87, "hydrostatic_bulk_modulus_GPa": 111, "bulk_modulus_bounds_GPa": [111, 111], "shear_modulus_bounds_GPa": [18.0, 26.6], "universal_anisotropy_index": 2.4, "bulk_over_shear_modulus": 4.99, "young_moduli_along_x_y_z_GPa": [29.6, 29.6, 29.6], "linear_compressibilities_along_x_y_z_per_TPa": [2.99, 2.99, 2.99], "longitudinal_sound_speed_km_per_s": 4.9, "transverse_sound_speed_km_per_s": 1.95, "mean_sound_speed_km_per_s": 2.21, "debye_temperature_K": 266, "minimum_lattice_thermal_conductivity_W_per_m_K": 0.8}, "ground_state": {"method": "r²SCAN", "program": "dft", "energy_above_hull_meV_per_atom": 110, "magnetic_order": "none"}, "notes_on_the_results": {"notes": ["The crystal is so anisotropic that its polycrystal's shear modulus, and what follows from that, is only a rough guide.", "The remaining notes are on the crystal's structure and ground state.", "Another structure of this formula, one built by analogy with a form of CaCd₃O₄, in space group Cmmm, lies 49 meV per atom below the crystal."]}, "run_times": {"this_property": ["r²SCAN relaxation in a fixed cell for the elastic constants, 2 runs (8 atoms, 500 k-points, 4 steps): 13 to 15 s each on 16 vCPUs (AMD EPYC).", "r²SCAN relaxation in a fixed cell for the elastic constants (8 atoms, 500 k-points, 1 step): 9 s on 4 vCPUs (AMD EPYC).", "Together these used 8.1 vCPU-minutes."]}}